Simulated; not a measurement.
{"molecule": "WOBr2", "what": "The cross section and rate for the ionisation of dibromooxotungsten by electrons, with its polarisability, in the gas", "formula": "Br2OW", "about": "Each species is calculated as one molecule in vacuum, in its lowest form found. Molecules are chosen to fill series, and some have never been made.", "series": ["The ions of MOBr2, in the gas", "The ions of W(O)X2, in the gas", "The ions of WOₙBr2, in the gas", "The ions of WOBrₙ, in the gas"], "method": {"structure": "The lowest form found of the neutral, a triplet, from starts that the learned potential OrbMol-v2 proposed. It was relaxed in ωB97X-D3(BJ), in PySCF.", "cross_section": "The binary-encounter-Bethe (BEB) model of Kim and Rudd (Phys. Rev. A 50, 3954), a formula with no fitted constant, on the binding and kinetic energies of Hartree–Fock orbitals from PySCF 2.15.1. Those are in def2-TZVP. The level with the largest share (85%) of the orbital that ωB97X-D3(BJ)'s ion lacks is moved to ωB97M-V's vertical ionisation energy, as is any that lies above that, and the others keep Hartree–Fock's energies, which are often too deep. The rates depend strongly on those levels, so they're rougher than the peak. It's the total over all the ions that a collision gives, but leaves out excitation followed by autoionisation. Orbitals of like energies are listed together. Atoms beyond Ne have that basis uncontracted, and SBKJC core potentials, after Huo and Kim (Chem. Phys. Lett. 319, 576). Ionisation from those cores is left out.", "on_G₀W₀'s_levels": "The same sum, on ωB97X-D3(BJ)'s orbitals in that basis, with their binding energies from PySCF's G₀W₀ (density-fitted, by analytic continuation), and with no level moved. Each estimates a band of the photoelectron spectrum, without spin–orbit coupling, though beyond about 20 eV a real band often breaks up into satellites. Levels that DFT puts deeper than 40 eV only keep DFT's energies, and are marked so. A level's make-up is Löwdin's, in the free atoms' orbitals. Each spin has levels of its own, which only roughly stand for the ion's multiplets.", "dipole_and_polarisability": "ωB97M-V without its VV10 term, in PySCF, with all electrons in x2c-TZVPPall and diffuse functions. The polarisability is the electronic part alone, from the dipole in small static fields."}, "checks_against_measurements": ["On 1 measured peak cross section of a transition metal's compound, BEB on Hartree–Fock's levels is off by 0.30 Å² (2.0%), but that is too few to judge. BEB on G₀W₀'s levels is off by 9.7%.", "The rates, and the cross sections away from the peak, aren't checked.", "On 23 measured first photoelectron bands of transition metals' compounds (mostly closed shells), G₀W₀ is off by a mean of 0.25 eV (2.6%) and at most 0.7 eV, which passes the limit of 5% that was set beforehand. Their deeper levels aren't checked.", "On 16 measured polarisabilities (of hydrides, halides, three metallocenes and OsO4), ωB97M-V is off by a mean of 0.31 Å³ (3.6%), which passes the limit of 6% that was set beforehand, as do its trends. It had no case like this one, so this counts as unchecked."], "doubts": ["Some of these results are doubtful; see the notes after them."], "vertical_ionisation_energy_eV": {"ωB97M-V": 8.87, "PBE0-D3(BJ)": 8.73, "r²SCAN-D4": 8.52, "B2GP-PLYP-D3(BJ)": 8.51, "CCSD(T)": 8.62}, "Hartree–Fock_orbitals_[binding_eV,kinetic_eV,electrons]": [[10.2, 34.2, 1, "moved to the ionisation energy"], [11.6, 35.8, 1], [11.9, 19.9, 2], [12.2, 18.1, 3], [12.4, 19.3, 1], [12.5, 21.9, 1], [12.8, 28.7, 1], [13.2, 25.5, 1], [14.2, 20.9, 1], [14.2, 31.9, 1], [14.3, 45.4, 1], [14.6, 23.1, 1], [15.6, 43.4, 1], [16.3, 56.2, 2], [16.3, 61.6, 1], [16.7, 65.1, 1], [28.4, 14.2, 4], [33.8, 80.6, 1], [35.5, 84.2, 1], [53.8, 50.9, 2], [56.4, 49.3, 1], [58.1, 49.3, 3], [95.3, 36.9, 1], [97.7, 36.3, 1], [561.1, 794.6, 2]], "BEB_cross_section_Å²": {"10 eV": 0.0957, "12 eV": 0.298, "15 eV": 1.92, "20 eV": 5.13, "30 eV": 9.15, "50 eV": 12.2, "70 eV": 12.7, "100 eV": 12.3, "200 eV": 9.64, "500 eV": 5.63, "1000 eV": 3.41}, "its_peak": {"eV": 70, "Å²": 12.7}, "BEB_rate_coefficient_for_Maxwellian_electrons_m³_per_s": {"kT = 2 eV": {"value": 3e-16, "with_the_methods'_highest_and_lowest_ionisation_energies": [3e-16, 3.3e-16]}, "kT = 3 eV": {"value": 2.6e-15, "with_the_methods'_highest_and_lowest_ionisation_energies": [2.6e-15, 2.7e-15]}, "kT = 5 eV": {"value": 1.8e-14, "with_the_methods'_highest_and_lowest_ionisation_energies": [1.8e-14, 1.8e-14]}, "kT = 10 eV": {"value": 9.2e-14, "with_the_methods'_highest_and_lowest_ionisation_energies": [9.2e-14, 9.3e-14]}}, "on_G₀W₀'s_levels": {"G₀W₀_levels_[binding_eV,kinetic_eV,electrons,make-up]": [[8.6, 39.3, 1, "55% W 5d, 44% Br 4p"], [9.9, 36.9, 1, "68% W 5d, 22% W 6s"], [11.3, 21.3, 2, "94% Br 4p"], [11.5, 18.4, 2, "90% Br 4p"], [11.7, 18.8, 1, "94% Br 4p"], [11.7, 22.5, 2, "86% Br 4p"], [12.1, 29.6, 2, "75% Br 4p, 21% O 2p"], [12.3, 25.3, 1, "56% Br 4p, 43% W 5d"], [13.4, 21.9, 2, "73% Br 4p"], [13.9, 54.0, 2, "70% O 2p, 28% W 5d"], [14.3, 46.6, 2, "52% O 2p, 32% W 5d"], [14.3, 61.6, 2, "64% O 2p, 20% W 5d"], [24.2, 14.5, 4, "92% Br 4s"], [29.0, 83.6, 2, "80% O 2s"], [49.6, 50.5, 2, "99% W 5p", "DFT's"], [51.5, 49.6, 4, "96% W 5p", "DFT's"], [86.5, 37.2, 2, "98% W 5s", "DFT's"], [524.5, 793.9, 2, "100% O 1s", "DFT's"]], "BEB_cross_section_Å²": {"10 eV": 0.123, "12 eV": 0.62, "15 eV": 2.87, "20 eV": 6.56, "30 eV": 11.0, "50 eV": 14.2, "70 eV": 14.6, "100 eV": 14.0, "200 eV": 10.9, "500 eV": 6.3, "1000 eV": 3.8}, "its_peak": {"eV": 68, "Å²": 14.6}, "BEB_rate_coefficient_for_Maxwellian_electrons_m³_per_s": {"kT = 2 eV": 4.5e-16, "kT = 3 eV": 3.7e-15, "kT = 5 eV": 2.3e-14, "kT = 10 eV": 1.1e-13}, "agreement": "Its first level, at 8.63 eV, is 3% below ωB97M-V's vertical ionisation energy without its spin–orbit shift. Its peak is 15% above that on Hartree–Fock's levels, and its rate at kT = 3 eV is 41% above theirs."}, "in_ωB97M-V": {"dipole_moment_D": 0.82, "mean_polarisability_Å³": 12.8}, "atoms_in_ωB97X-D3(BJ)_Å": "W 0.000 0.000 0.000; O 0.651 -0.985 -1.182; Br 0.174 2.391 -0.268; Br -1.073 -1.032 1.897", "notes_on_the_results": {"doubts": ["The singlet of WOBr2 lies too close to its triplet to be sure of its spin."]}, "run_times": ["ωB97X-D3(BJ) relaxations of a neutral species, with its vibrations, and its single points in four functionals and with spin–orbit coupling, and its ions at that structure, its Hartree–Fock orbitals and its dipole in small fields, in PySCF (4 atoms): 735 s on 8 vCPUs (AMD EPYC).", "ωB97X-D3(BJ) single points of a neutral and its cation, with the neutral's Hartree–Fock orbitals and G0W0 levels, in PySCF (4 atoms): 92 s on 4 vCPUs (Intel Xeon)."]}